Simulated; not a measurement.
{"formula": "Rb2MgThTe4", "space_group": "P2/m", "property": "effective masses", "method": {"name": "r²SCAN+rVV10 without spin–orbit coupling or phonons, as the bare bands' conductivity masses, averaged over each edge's carriers at 300 K", "program": "The DFT code and BoltzTraP2 26.3.1", "known_error": "We have no test on the bands of thorium, whose masses depend strongly on the functional."}, "notes": ["A carrier's mass is the harmonic mean over directions.", "The distance to the next band is the least at one k-point, among the states within 0.1 eV of the edge.", "In reality an actinide's 5f bands are much changed by spin–orbit coupling and by correlation, which are left out, so the figures for any edge that is made of them are only a rough guide.", "The remaining notes are on the crystal's structure and ground state.", "The gap in r²SCAN+rVV10 is typically 20 to 30% too narrow, by our tests.", "With spin–orbit coupling a gap in r²SCAN+rVV10 is usually too narrow, so it needn't be nearer the real one than the gap without."], "values": {"electron_mass_mₑ": 0.75, "electron_masses_by_direction_mₑ": {"along b": 0.43, "along [101]": 0.65, "at 8° from [10−1]": 9.9}, "electron_density_of_states_mass_mₑ": 1.2, "effective_density_of_conduction_states_at_300_K_per_cm3": 3.2e+19, "conduction_bottom_at": "Γ", "distance_to_the_next_conduction_band_eV": 0.88, "hole_mass_mₑ": 0.96, "hole_masses_by_direction_mₑ": {"along a": 0.41, "along b": 2.3, "normal to the ab plane": 3.8}, "hole_density_of_states_mass_mₑ": 1.8, "effective_density_of_valence_states_at_300_K_per_cm3": 6.2e+19, "valence_top_at": "Γ", "distance_to_the_next_valence_band_eV": 0.11}, "structure": {"cell": {"a": 7.736, "b": 4.538, "c": 8.853, "beta": 107.66}, "sites": [["Rb", "1a", 0, 0, 0], ["Rb", "1e", 0.5, 0.5, 0], ["Mg", "1f", 0, 0.5, 0.5], ["Th", "1g", 0.5, 0, 0.5], ["Te", "2m", 0.2235, 0, 0.6934], ["Te", "2n", 0.2602, 0.5, 0.2933]], "relaxed_in": "r²SCAN+rVV10", "starting_structure": "a calculated one from the Alexandria database"}, "ground_state": {"method": "r²SCAN+rVV10", "program": "dft", "energy_above_hull_meV_per_atom": 32, "magnetic_order": "none"}, "run_times": {"this_property": ["r²SCAN+rVV10 single point with band energies, 6 runs (8 atoms, 32 k-points): from 6 s (bands at 259 k-points) to 15 s (bands at 320 k-points) on 16 vCPUs, summing to 62 s.", "BoltzTraP2, band interpolation and Boltzmann transport (8 atoms, 5 bands, 823 irreducible k-points): 29 s on 4 vCPUs (Intel Xeon).", "Together these used 18 vCPU-minutes."]}}